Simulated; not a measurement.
{"formula": "GaAs", "space_group": "F-43m", "property": "a dopant's or impurity's charge states, levels and formation energy", "of": {"defect": "Ir on Ga's site"}, "series": ["Guests on Ga's site in GaAs (F-43m)", "Ir on Ga's site in different crystals"], "results": {"r²SCAN": {"method": {"name": "r²SCAN supercell at one k-point, searched from several starting structures in PBEsol, with more supplied afterwards, corrected for its size, and set against HSE06's band edges, with the energies of the states that are stable or nearly so from a larger supercell of 128 atoms at four k-points", "program": "VASP 6.6.1 for the supercells and the alignment of the band edges, and our DFT code for the host's permittivities, gap in HSE06 and competing phases, with our own scripts for the search, the relaxations and the size correction", "known_error": "As it's run here, against 33 measured levels of 4d and 5d metals on a site (21 in Si or Ge), this method was 0.18 eV off on average, or 14% of the gap (35% at worst), and mostly too high, where guessing mid-gap is 26% off. Any that it didn't find in the gap (5) count as at its edge. That passed our mark. The tests of the method as it's run here weren't blind: the calculation, and our rules for which values count, were refined after results on those cases had been seen, though nothing was fitted to them. Formation energies were checked only for 8 interstitial 3d metals in Si, and were 0.43 eV (16%) from measured ones on average, and mostly too low.", "formation_energies": "They are VASP's, all raised by 0.04 eV, which is our DFT code's difference from it on single points at a charge of 0, each with its own elements. That is because VASP's PAW files here are lighter."}, "values": {"host_band_gap_in_HSE06_eV": 1.36, "stable_charges": [2, 1, 0, -1], "transition_levels": [{"charges": "+2/+1", "above_valence_band_eV": 0.09, "below_conduction_band_eV": 1.27}, {"charges": "+1/0", "above_valence_band_eV": 0.55, "below_conduction_band_eV": 0.81}, {"charges": "0/-1", "above_valence_band_eV": 0.88, "below_conduction_band_eV": 0.48}], "formation_energy_with_fermi_level_at_valence_band_top_eV": {"+2": 1.97, "+1": 2.06, "0": 2.61, "-1": 3.48, "-2": 5.02, "-3": 6.98}, "formation_energy_with_fermi_level_in_mid_gap_eV": 2.61, "growth_for_these_energies": {"favours_the_defect": "most", "chemical_potentials_from_elements_at_0_K_eV": {"Ir": -0.69, "Ga": -0.42}, "in_equilibrium_with": ["solid Ir₃Ga₅ from the Materials Project", "solid IrAs₂ from the Materials Project"]}, "unpaired_electrons": {"+2": 0, "+1": 1, "0": 0, "-1": 3}, "capture_of_a_carrier": {"check_of_the_relaxation_energy": {"method": "r²SCAN in VASP, on its own structures, corrected for each cell's size", "in_the_first_supercell_at_one_k_point_eV": 0.25, "in_128_atoms_with_four_k_points_eV": 0.06, "note": "If the defect's level is nearly degenerate, those four can hide a real Jahn–Teller distortion, and that cell's value may itself be too low."}, "doubt": "In r²SCAN a larger supercell with four k-points makes the relaxation energy 76% lower. If the defect's level is nearly degenerate, those four can hide a real Jahn–Teller distortion, and that cell's value may itself be too low. Neither cell's value is known to be right. This capture's own is the first cell's, so it and the distance, Huang–Rhys factor, barrier and emission that go with it can't be trusted. The zero-phonon line doesn't depend on it.", "charge_before": 1, "captures": "electron", "zero_phonon_line_eV": 0.81, "relaxation_energy_eV": 0.25, "mean_phonon_energy_meV": 20, "huang_rhys_factor": null, "classical_barrier_to_nonradiative_capture_eV": null, "emission_peak_if_radiative_eV": null, "emission_width_at_300_K_eV": null}}, "bader_charges": {"method": "Bader's partition of r²SCAN's density in our DFT code, on VASP's structures and spins, in units of e. They are usually much smaller than formal charges.", "by_the_cell's_charge": {"+2": {"guest": -0.2, "atom_that_it_replaces": 0.77, "nearest_neighbours": [{"element": "As", "count": 4, "mean_charge": -0.38, "in_the_perfect_crystal": -0.77}]}, "+1": {"guest": -0.23, "atom_that_it_replaces": 0.77, "nearest_neighbours": [{"element": "As", "count": 4, "mean_charge": -0.43, "in_the_perfect_crystal": -0.77}]}, "0": {"guest": -0.29, "atom_that_it_replaces": 0.77, "nearest_neighbours": [{"element": "As", "count": 4, "mean_charge": -0.45, "in_the_perfect_crystal": -0.77}]}, "−1": {"guest": -0.27, "atom_that_it_replaces": 0.77, "nearest_neighbours": [{"element": "As", "count": 4, "mean_charge": -0.53, "in_the_perfect_crystal": -0.77}]}}}, "second_code": {"method": "Our DFT code repeated the stable states in r²SCAN as single points on VASP's structures and spins, with its own PAW files and its own energies of the elements. It then searched each for a lower electronic state, with the spin free and the atoms held. The structures, the band edges, any change in a larger supercell and any hydrogen-like estimate are taken from the first calculation, so those aren't checked.", "levels_above_valence_band": {"(+2/+1)": {"VASP_eV": 0.09, "dft_eV": 0.1, "difference_as_percent_of_the_gap": 0.3}, "(+1/0)": {"VASP_eV": 0.55, "dft_eV": 0.56, "difference_as_percent_of_the_gap": 0.7}, "(0/−1)": {"VASP_eV": 0.88, "dft_eV": 0.87, "difference_as_percent_of_the_gap": -0.4}}, "formation_energy_from_the_elements_in_mid_gap": {"VASP_eV": 2.3, "dft_eV": 2.34, "difference_as_percent": 1.6}, "search_by_charge": {"+2": "It found no state more than 0.05 eV lower.", "+1": "It found no state more than 0.05 eV lower.", "0": "It found no state more than 0.05 eV lower.", "−1": "It found no state more than 0.05 eV lower."}}, "g0w0": {"method": "Our DFT code ran G₀W₀ from r²SCAN, without spin–orbit coupling, on the host's own cell, with a k-mesh of 4×4×4, and on the defect's closed shells, with the supercell's 54 sites and one k-point. A closed shell's quasiparticle gives the level with the atoms held, and our own code corrects that for the cell's size, taking its charge as a point. VASP's energy of the relaxation that follows is added where an electron leaves, and subtracted where one arrives. A level that takes several electrons at once is the mean of its steps. These levels weren't converged in the cell's size or checked against measurements, and a d or f level can depend strongly on the functional from which G₀W₀ starts.", "host's_gap_eV": 1.41, "levels": {"(+2/+1)": {"r²SCAN's_level_as_percent_of_HSE06's_gap": 7, "G₀W₀'s_level_above_its_valence_band_eV": 0.14, "as_percent_of_its_gap": 10, "steps": [{"from_charge": 2, "to_charge": 1, "G₀W₀'s_level_with_the_atoms_held_eV": 0.09, "r²SCAN's_relaxation_energy_eV": 0.17, "change_in_a_larger_supercell_eV": 0.23}]}, "(+1/0)": {"r²SCAN's_level_as_percent_of_HSE06's_gap": 40, "G₀W₀'s_level_above_its_valence_band_eV": 0.65, "as_percent_of_its_gap": 46, "steps": [{"from_charge": 0, "to_charge": 1, "G₀W₀'s_level_with_the_atoms_held_eV": 0.17, "r²SCAN's_relaxation_energy_eV": 0.22, "change_in_a_larger_supercell_eV": 0.25}]}}}}, "HSE06": {"method": {"name": "HSE06 supercell at one k-point, with the atoms relaxed from where r²SCAN left them after a search in PBEsol, and from the structures that were supplied afterwards, and corrected for its size, with r²SCAN's changes of energy in a larger supercell of 128 atoms at four k-points", "program": "Our DFT code, after the semilocal runs in VASP 6.6.1, with our own scripts for the search, the relaxations and the size correction", "known_error": "As it's run here, against 33 measured levels of 4d and 5d metals on a site (21 in Si or Ge), this method was 0.12 eV off on average, or 10% of the gap (32% at worst), and mostly too high, where guessing mid-gap is 26% off. Any that it didn't find in the gap (6) count as at its edge. That passed our mark. The tests of the method as it's run here weren't blind: the calculation, and our rules for which values count, were refined after results on those cases had been seen, though nothing was fitted to them."}, "values": {"host_band_gap_eV": 1.36, "stable_charges": [2, 1, 0, -1], "transition_levels": [{"charges": "+2/+1", "above_valence_band_eV": 0.03, "below_conduction_band_eV": 1.33}, {"charges": "+1/0", "above_valence_band_eV": 0.48, "below_conduction_band_eV": 0.88}, {"charges": "0/-1", "above_valence_band_eV": 0.84, "below_conduction_band_eV": 0.52}], "capture_of_a_carrier": {"check_of_the_relaxation_energy": {"method": "r²SCAN in VASP, on its own structures, corrected for each cell's size", "in_the_first_supercell_at_one_k_point_eV": 0.25, "in_128_atoms_with_four_k_points_eV": 0.06, "note": "If the defect's level is nearly degenerate, those four can hide a real Jahn–Teller distortion, and that cell's value may itself be too low."}, "doubt": "In r²SCAN a larger supercell with four k-points makes the relaxation energy 76% lower. If the defect's level is nearly degenerate, those four can hide a real Jahn–Teller distortion, and that cell's value may itself be too low. Neither cell's value is known to be right. This capture's own is the first cell's, so it and the distance, Huang–Rhys factor, barrier and emission that go with it can't be trusted. The zero-phonon line doesn't depend on it.", "charge_before": 1, "captures": "electron", "zero_phonon_line_eV": 0.88, "relaxation_energy_eV": 0.25, "mean_phonon_energy_meV": 19, "huang_rhys_factor": null, "classical_barrier_to_nonradiative_capture_eV": null, "emission_peak_if_radiative_eV": null, "emission_width_at_300_K_eV": null}}}, "DD-RSH-CAM": {"method": {"name": "DD-RSH-CAM supercell at one k-point, with the atoms relaxed from where r²SCAN left them after a search in PBEsol, and from the structures that were supplied afterwards, and corrected for its size, with r²SCAN's changes of energy in a larger supercell of 128 atoms at four k-points", "program": "Our DFT code, after the semilocal runs in VASP 6.6.1, with our own scripts for the search, the relaxations and the size correction", "known_error": "As it's run here, against 31 measured levels of 4d and 5d metals on a site (21 in Si or Ge), this method was 0.17 eV off on average, or 13% of the gap (32% at worst), and mostly too high, where guessing mid-gap is 25% off. Any that it didn't find in the gap (6) count as at its edge. That passed our mark. It gave no value for 2 more. The tests of the method as it's run here weren't blind: the calculation, and our rules for which values count, were refined after results on those cases had been seen, though nothing was fitted to them."}, "values": {"host_band_gap_eV": 1.57, "stable_charges": [2, 1, 0, -1], "transition_levels": [{"charges": "+2/+1", "above_valence_band_eV": 0.08, "below_conduction_band_eV": 1.49}, {"charges": "+1/0", "above_valence_band_eV": 0.5, "below_conduction_band_eV": 1.07}, {"charges": "0/-1", "above_valence_band_eV": 0.84, "below_conduction_band_eV": 0.74}], "capture_of_a_carrier": {"check_of_the_relaxation_energy": {"method": "r²SCAN in VASP, on its own structures, corrected for each cell's size", "in_the_first_supercell_at_one_k_point_eV": 0.25, "in_128_atoms_with_four_k_points_eV": 0.06, "note": "If the defect's level is nearly degenerate, those four can hide a real Jahn–Teller distortion, and that cell's value may itself be too low."}, "doubt": "In r²SCAN a larger supercell with four k-points makes the relaxation energy 76% lower. If the defect's level is nearly degenerate, those four can hide a real Jahn–Teller distortion, and that cell's value may itself be too low. Neither cell's value is known to be right. This capture's own is the first cell's, so it and the distance, Huang–Rhys factor, barrier and emission that go with it can't be trusted. The zero-phonon line doesn't depend on it.", "charge_before": 1, "captures": "electron", "zero_phonon_line_eV": 1.07, "relaxation_energy_eV": 0.26, "mean_phonon_energy_meV": 18, "huang_rhys_factor": null, "classical_barrier_to_nonradiative_capture_eV": null, "emission_peak_if_radiative_eV": null, "emission_width_at_300_K_eV": null}}}}, "agreement": "The functionals r²SCAN, HSE06 and DD-RSH-CAM agree that this defect can turn positive (a donor level) or negative (an acceptor level), and that it is stable at a charge of +2, +1, 0 and −1. A level counts here however deep it is, and needn't dope the crystal. Of the levels that can be compared, (0/−1) differs most: r²SCAN, HSE06 and DD-RSH-CAM put it 65%, 62% and 54% of the way up their gaps, and differ by 11% of the gap. These results aren't independent: they share the structures that were supplied, the hybrids otherwise start from r²SCAN's structures and spins, or from each other's, and try no other charge, and r²SCAN takes HSE06's band edges.", "formation_energy_from_the_elements_in_mid_gap": {"about": "The guest comes from its element at 0 K, and any atom that it replaces returns to its own, so no compound limits their chemical potentials. The Fermi level is in the middle of HSE06's gap, and each method has its own lowest charge there. The elements have r²SCAN's structures and magnetic orders in each method, but for weak moments and moves worth under 0.05 eV, and any change that r²SCAN found in a larger supercell is added in each. Unless it's noted otherwise, the r²SCAN and rev-vdW-DF2 values are VASP's, shifted by our DFT code's difference from it on single points in r²SCAN. The HSE06 value comes from the same code and supercells as its levels, with no dispersion forces. The rev-vdW-DF2 value comes from single points in VASP on r²SCAN's structures and spins, at each charge within 0.5 eV of the lowest in r²SCAN. HSE06's and rev-vdW-DF2's formation energies haven't been checked against measurements. HSE06's value rests on elemental Ir, and a hybrid is poorly suited to a metal with partly filled d bands.", "r²SCAN": {"program": "VASP, shifted towards our DFT code", "charge": 0, "energy_eV": 2.34}, "HSE06": {"program": "our DFT code", "charge": 0, "energy_eV": 2.29, "by_charge_with_fermi_level_at_valence_band_top_eV": {"+2": 1.79, "+1": 1.82, "0": 2.29, "−1": 3.13}}, "rev-vdW-DF2": {"program": "VASP, shifted towards our DFT code", "charge": 0, "energy_eV": 2.18}, "agreement": {"on_the_sign": "they agree", "spread_eV": 0.16, "spread_as_percent_of_the_mean_size": 7}}, "explaining_quantities": {"about": "These are for the first supercell, and the charges that came out stable, except those whose energy is only an estimate. Each functional relaxes from the last one's structure, and stops once it's predicted to gain under 8 meV more (16 in r²SCAN, after its first step), so distances may be a few hundredths of an Å off its own minimum, or still the last one's. One k-point can split bonds that should be equal, by as much as 6% for a soft centre in a narrow gap, and so a splitting of that size doesn't show a real distortion. A guest's move off its site may be false too. Orbitals are Kohn–Sham ones at the supercell's one k-point, which misses the band edges, and count from that functional's own valence-band top with no correction for the cell's charge, so they aren't transition levels. The nearest atoms needn't all be bonded.", "host_band_edges_on_r²SCAN's_structure_with_the_mean_potentials_aligned": {"r²SCAN": {"valence_band_top_eV": 0.0, "conduction_band_bottom_eV": 0.93}, "HSE06": {"valence_band_top_eV": -0.17, "conduction_band_bottom_eV": 1.19}}, "host_static_permittivity_in_r²SCAN_principal_values": [13.6, 13.6, 13.6], "r²SCAN": {"moments_and_shares": "within VASP's atomic spheres", "nearest_atoms_of_the_replaced_atom_Å": {"As": [2.45, 2.45, 2.45, 2.45]}, "by_charge": {"+2": {"nearest_atoms_Å": {"As": [2.39, 2.39, 2.4, 2.4]}, "guest_off_its_site_Å": 0.07, "largest_move_of_a_host_atom_Å": 0.11, "the_cell's_moment_μB": 0, "highest_filled_orbital": {"eV": -0.37, "percent_on_the_guest": 8}, "lowest_empty_orbital": {"eV": 0.16, "percent_on_the_guest": 44}}, "+1": {"nearest_atoms_Å": {"As": [2.39, 2.4, 2.4, 2.4]}, "guest_off_its_site_Å": 0.03, "largest_move_of_a_host_atom_Å": 0.1, "the_cell's_moment_μB": 1, "moment_on_the_guest_μB": 0.4, "highest_filled_orbital": {"eV": -0.13, "percent_on_the_guest": 40}, "lowest_empty_orbital": {"eV": 0.42, "percent_on_the_guest": 48}}, "0": {"nearest_atoms_Å": {"As": [2.37, 2.38, 2.4, 2.39]}, "guest_off_its_site_Å": 0.19, "largest_move_of_a_host_atom_Å": 0.21, "the_cell's_moment_μB": 0, "highest_filled_orbital": {"eV": 0.08, "percent_on_the_guest": 45}, "lowest_empty_orbital": {"eV": 0.9, "percent_on_the_guest": 44}}, "-1": {"nearest_atoms_Å": {"As": [2.4, 2.4, 2.4, 2.41]}, "guest_off_its_site_Å": 0.03, "largest_move_of_a_host_atom_Å": 0.07, "the_cell's_moment_μB": 3, "moment_on_the_guest_μB": 1.24, "highest_filled_orbital": {"eV": 0.77, "percent_on_the_guest": 38}, "lowest_empty_orbital": {"eV": 0.95, "percent_on_the_guest": 52}}}}, "HSE06": {"moments_and_shares": "Hirshfeld's and Voronoi's, in our DFT code", "nearest_atoms_of_the_replaced_atom_Å": {"As": [2.45, 2.45, 2.45, 2.45]}, "by_charge": {"+2": {"nearest_atoms_Å": {"As": [2.37, 2.37, 2.38, 2.38]}, "guest_off_its_site_Å": 0.08, "largest_move_of_a_host_atom_Å": 0.14, "the_cell's_moment_μB": 0, "highest_filled_orbital": {"eV": -0.43, "percent_on_the_guest": 4}, "lowest_empty_orbital": {"eV": 0.51, "percent_on_the_guest": 31}}, "+1": {"nearest_atoms_Å": {"As": [2.38, 2.39, 2.39, 2.39]}, "guest_off_its_site_Å": 0.04, "largest_move_of_a_host_atom_Å": 0.11, "the_cell's_moment_μB": 1, "moment_on_the_guest_μB": 0.45, "highest_filled_orbital": {"eV": -0.25, "percent_on_the_guest": 25}, "lowest_empty_orbital": {"eV": 0.78, "percent_on_the_guest": 35}}, "0": {"nearest_atoms_Å": {"As": [2.36, 2.38, 2.38, 2.38]}, "guest_off_its_site_Å": 0.21, "largest_move_of_a_host_atom_Å": 0.23, "the_cell's_moment_μB": 0, "highest_filled_orbital": {"eV": -0.1, "percent_on_the_guest": 28}, "lowest_empty_orbital": {"eV": 1.3, "percent_on_the_guest": 32}}, "-1": {"nearest_atoms_Å": {"As": [2.41, 2.41, 2.41, 2.41]}, "guest_off_its_site_Å": 0.03, "largest_move_of_a_host_atom_Å": 0.07, "the_cell's_moment_μB": 3, "moment_on_the_guest_μB": 1.45, "highest_filled_orbital": {"eV": 0.66, "percent_on_the_guest": 26}, "lowest_empty_orbital": {"eV": 1.47, "percent_on_the_guest": 38}}}}, "DD-RSH-CAM": {"moments_and_shares": "Hirshfeld's and Voronoi's, in our DFT code", "nearest_atoms_of_the_replaced_atom_Å": {"As": [2.45, 2.45, 2.45, 2.45]}, "by_charge": {"+2": {"nearest_atoms_Å": {"As": [2.37, 2.37, 2.38, 2.38]}, "guest_off_its_site_Å": 0.08, "largest_move_of_a_host_atom_Å": 0.14, "the_cell's_moment_μB": 0, "highest_filled_orbital": {"eV": -0.41, "percent_on_the_guest": 4}, "lowest_empty_orbital": {"eV": 0.6, "percent_on_the_guest": 30}}, "+1": {"nearest_atoms_Å": {"As": [2.37, 2.37, 2.38, 2.38]}, "guest_off_its_site_Å": 0.03, "largest_move_of_a_host_atom_Å": 0.12, "the_cell's_moment_μB": 1, "moment_on_the_guest_μB": 0.47, "highest_filled_orbital": {"eV": -0.24, "percent_on_the_guest": 23}, "lowest_empty_orbital": {"eV": 0.85, "percent_on_the_guest": 34}}, "0": {"nearest_atoms_Å": {"As": [2.36, 2.37, 2.38, 2.38]}, "guest_off_its_site_Å": 0.22, "largest_move_of_a_host_atom_Å": 0.24, "the_cell's_moment_μB": 0, "highest_filled_orbital": {"eV": -0.12, "percent_on_the_guest": 26}, "lowest_empty_orbital": {"eV": 1.38, "percent_on_the_guest": 31}}, "-1": {"nearest_atoms_Å": {"As": [2.4, 2.4, 2.41, 2.41]}, "guest_off_its_site_Å": 0.03, "largest_move_of_a_host_atom_Å": 0.07, "the_cell's_moment_μB": 3, "moment_on_the_guest_μB": 1.51, "highest_filled_orbital": {"eV": 0.64, "percent_on_the_guest": 23}, "lowest_empty_orbital": {"eV": 1.57, "percent_on_the_guest": 37}}}}}, "structure": {"host": {"relaxed_in": "r²SCAN", "relaxed_by": "our DFT code", "cell": {"a": 5.668}, "sites": [["Ga", "4a", 0, 0, 0], ["As", "4c", 0.25, 0.25, 0.25]], "starting_structure": "a measured one from the Crystallography Open Database"}, "defect_in_r²SCAN": {"supercell_vectors_Å": [[-8.502, 0.0, 8.502], [0.0, 8.502, 8.502], [-8.502, 8.502, 0.0]], "the_16_nearest_atoms_from_the_guest_by_charge_Å": {"+2": [["As", 1.35, 1.45, 1.35], ["As", -1.35, 1.44, -1.35], ["As", 1.41, -1.33, -1.42], ["As", -1.42, -1.33, 1.41], ["Ga", 2.86, -2.77, 0.04], ["Ga", 0.04, -2.77, 2.86], ["Ga", -2.87, -2.77, -0.06], ["Ga", -0.06, -2.77, -2.87], ["Ga", 2.84, 0.06, 2.84], ["Ga", -2.85, 0.06, -2.85], ["Ga", 2.86, 0.14, -2.87], ["Ga", -2.87, 0.14, 2.86], ["Ga", -0.07, 2.93, 2.84], ["Ga", 2.84, 2.93, -0.07], ["Ga", 0.06, 2.92, -2.85], ["Ga", -2.85, 2.92, 0.06]], "+1": [["As", 1.42, 1.29, 1.42], ["As", 1.38, -1.39, -1.38], ["As", -1.38, -1.39, 1.38], ["As", -1.42, 1.31, -1.43], ["Ga", 2.84, 2.8, -0.03], ["Ga", -0.02, 2.8, 2.84], ["Ga", -2.84, 2.8, 0.01], ["Ga", 0.01, 2.8, -2.85], ["Ga", -2.84, -2.84, -0.04], ["Ga", 2.84, -2.84, 0.03], ["Ga", -0.03, -2.84, -2.85], ["Ga", 0.03, -2.84, 2.84], ["Ga", -2.85, 0.03, 2.84], ["Ga", 2.84, 0.03, -2.85], ["Ga", 2.87, -0.05, 2.87], ["Ga", -2.87, -0.04, -2.88]], "0": [["As", 1.5, 1.05, 1.51], ["As", -1.49, 1.09, -1.51], ["As", 1.33, -1.49, -1.32], ["As", -1.32, -1.49, 1.33], ["Ga", 2.84, 2.59, 0.03], ["Ga", 0.03, 2.6, 2.85], ["Ga", -2.84, 2.6, -0.04], ["Ga", -0.04, 2.61, -2.86], ["Ga", -2.82, -0.13, 2.82], ["Ga", 2.82, -0.13, -2.82], ["Ga", -2.81, -2.96, -0.02], ["Ga", -0.01, -2.96, -2.82], ["Ga", 2.82, -2.96, 0.02], ["Ga", 0.01, -2.96, 2.82], ["Ga", -2.91, -0.22, -2.92], ["Ga", 2.93, -0.23, 2.93]], "-1": [["As", 1.4, -1.36, -1.4], ["As", -1.4, -1.37, 1.4], ["As", -1.38, 1.41, -1.38], ["As", 1.38, 1.41, 1.38], ["Ga", 2.82, -2.79, -0.03], ["Ga", -0.02, -2.79, 2.82], ["Ga", 0.02, -2.79, -2.82], ["Ga", -2.82, -2.79, 0.02], ["Ga", 2.82, 0.06, 2.81], ["Ga", -2.82, 0.06, -2.82], ["Ga", -2.83, 0.01, 2.82], ["Ga", 2.82, 0.02, -2.83], ["Ga", 0.02, 2.84, 2.81], ["Ga", -2.82, 2.84, -0.03], ["Ga", 2.82, 2.84, 0.02], ["Ga", -0.02, 2.84, -2.82]]}}}, "notes": {"on all the methods": ["Charges from +2 to −4 were calculated, in a supercell of 54 atoms whose images lie 12.0 Å apart. There, at one mean-value k-point, away from Γ, VASP relaxed 51 defect structures with PBEsol, and then, with r²SCAN, the best at each charge that the defect held. A relaxation stops, often at its first step in the second functional, once it is predicted to gain under 4 meV more in the first or 8 meV in the second (16 after its first step), and that gain is counted. One that runs out of steps may have up to 50 meV left. The size correction (after Kumagai and Oba) uses a static permittivity of 13.6. Of the structures in PBEsol, 20 began from random distortions, at charges of +2, +1, 0, −1 and −2. Where PBEsol left other forms near the best there, the lowest few were relaxed in r²SCAN too. Last, five in PBEsol began from the best structure of a nearby charge. That stage found no clearly lower state that is counted. After all that, one more structure was supplied, since other runs of ours suggested a lower state or a further stable charge. At −1 there was one from a separate search of ours for the same defect, in r²SCAN and HSE06, whose moves of the atoms were copied from a wider supercell. That one was relaxed in r²SCAN in the first supercell and, if it was sound there, in the larger one, which decides. That lowered r²SCAN's own state by 0.11 eV at −1. No such find was supplied at other charges, whose changes in the larger supercell stay as they were.", "An electron that might trap itself beside it wasn't sought.", "Only the nearest neighbours are listed, so longer bonds may be left out.", "Every value leaves out spin–orbit coupling, which in r²SCAN narrows the host's gap by 0.11 eV (11%). It is strong in the 5d shell of Ir, so any level or spin that involves that shell is less sure.", "The host was relaxed with its symmetry kept. On a coarser k-mesh that both codes took, VASP's gap with the supercell's PAW files differs from our DFT code's in HSE06 by −0.016 eV (−1.2%), and in DD-RSH-CAM by −0.075 eV (−4.7%). The conduction-band bottom is set by our DFT code's gap, so depths below it from VASP's cells would change by as much against VASP's own.", "DD-RSH-CAM's share of exact exchange comes from the electronic permittivity in r²SCAN, and wasn't made self-consistent. Fitted to the screening in the random-phase approximation on r²SCAN's bands, its inverse range is 1.20 Å⁻¹.", "The search can still miss a lower structure. In 91 settled defects of a random sample, twelve further random starting structures at each charge that they held lowered the least energy at some Fermi level by over 0.1 eV in 11, in r²SCAN's first supercell. The median of those falls was 0.4 eV (17% of the gap), and the largest 1.9 eV. Counting unstable charges too, 27 of 424 states fell by over 0.1 eV. This record's values include no such further random structures.", "To scale any error here, 0.1 eV is 7.4% of this crystal's gap in HSE06. The tests and other runs of ours that the methods' notes cite mostly used earlier builds of the programs."], "on r²SCAN": ["Aligned by the mean electrostatic potential, HSE06's valence-band top lies 0.17 eV below r²SCAN's, and its conduction-band bottom 0.25 eV above r²SCAN's, whose gap is 0.93 eV with the supercell's settings. Unless it is said below, a deep level stays put while those edges move, so its depth changes by that edge's shift.", "With r²SCAN, VASP also relaxed the states that are stable or nearly so in a larger supercell, of 128 atoms whose images lie 16.0 Å apart, and corrected them likewise. That changed their energies by −0.03 eV at +2, +0.19 eV at +1, +0.31 eV at +1 with the hole trapped, +0.44 eV at 0, −0.02 eV at −1 and +0.24 eV at −2. In that cell they and the perfect crystal were last relaxed with four k-points in place of one, which by itself changed their energies by up to 0.21 eV, except that a state with a trapped or a widely spread carrier kept one, and takes that change from a state without it. The results include those changes, while the structures and the relaxation that follows a capture are the first cell's. Any other charge takes the change of the nearest one that was repeated without a trapped carrier. Counting from the valence-band top, the first cell alone gave (+1/0) at 0.29 eV; (0/−2) at 1.31 eV. A still larger cell might move (+2/+1), (+1/0), (0/−1) and the formation energy by up to as much again, either way.", "At a charge of 0, it has 4 As at 2.39 Å, where Ga had 4 As at 2.45 Å. At a charge of −1, with three unpaired electrons and 60% of the atoms' spin on one Ir, it has 4 As at 2.40 Å, where Ga had 4 As at 2.45 Å. At a charge of +1, with one unpaired electron and 58% of the atoms' spin on one Ir, it has 4 As at 2.40 Å, where Ga had 4 As at 2.45 Å. At a charge of +2, it has 4 As at 2.39 Å, where Ga had 4 As at 2.45 Å.", "At a charge of +1 the defect can capture an electron from the conduction-band bottom, which frees 0.81 eV. The atoms then move, by 3.7 amu^½ Å in mass-weighted distance, and give 0.25 eV to phonons. Of that relaxation, 0.02 eV is the correction for the cell's size, mostly for the ions' polarisation beyond it. The motion and its forces are only those within the cell. By the forces that set off that motion, the phonons' mean energy is 20 meV. Any error in HSE06's gap passes into these energies. This isn't the light of a transition within Ir's own d or f shells, which wasn't calculated. In our tests of an earlier version of this method in GaN, emission peaks were 0.15 to 0.9 eV too low, or 4 to 26% of its gap. In r²SCAN a larger supercell with four k-points makes the relaxation energy 76% lower. If the defect's level is nearly degenerate, those four can hide a real Jahn–Teller distortion, and that cell's value may itself be too low. Neither cell's value is known to be right. This capture's own is the first cell's, so it and the distance, Huang–Rhys factor, barrier and emission that go with it can't be trusted. The zero-phonon line doesn't depend on it.", "Where Ir has a partly filled d or f shell, its levels are less sure, since r²SCAN misplaces such a shell. That near the valence-band top, and at so high a charge, (+2/+1) may not lie in the gap at all, given the error of the correction for the cell's size.", "With the Fermi level at the valence-band top, the formation energy is 9.16 eV at a charge of −4. By these runs that charge is never stable, and in a larger cell the defect may not keep it.", "The level (+2/+1) lies inside r²SCAN's own valence band, and would leave the gap if it moved with that edge to HSE06's.", "The chemical potentials rest on energies at 0 K in r²SCAN, by our DFT code, of the elements, the host and any competing phases, each relaxed within its symmetry and searched for lower magnetic states in small cells. Those phases were picked from lists of known and predicted crystals by earlier calculations and learned potentials' estimates, so one may have been missed. Unmeasured cells that seem to be only the host with a little of the guest weren't counted."], "on HSE06": ["Our DFT code then relaxed the perfect cell and eleven of the defect's structures in HSE06, on the same lattice. The perfect cell's atoms hardly moved. The valence-band top is the perfect cell's highest level, moved by HSE06's step from its k-point to the true top, and the gap of 1.4 eV is HSE06's by our DFT code.", "At each structure's end our DFT code searched for a lower electronic state, with the net spin free. The atoms were held in that search, so it can miss a state that is lower only once they have moved. For the states that count it found none more than 0.03 eV lower.", "Last, this hybrid relaxed the defect straight from each supplied structure. At −1 that gave the state that counts, whose gain on relaxing is from there.", "With r²SCAN, VASP also relaxed the states that are stable or nearly so in a larger supercell, of 128 atoms whose images lie 16.0 Å apart, and corrected them likewise. That changed their energies by −0.03 eV at +2, +0.19 eV at +1, +0.44 eV at 0, −0.02 eV at −1 and +0.24 eV at −2. In that cell they and the perfect crystal were last relaxed with four k-points in place of one, which by itself changed their energies by up to 0.21 eV, except that a state with a trapped or a widely spread carrier kept one, and takes that change from a state without it. HSE06 wasn't run in that cell, and its energies at those charges are given the same changes. A still larger cell might move a level by up to as much again, either way. Any other charge takes the change of the nearest one that was repeated without a trapped carrier. Where its own hole is spread and not trapped, that state takes the change of the one without it.", "As the Fermi level rises through the gap, the defect's charge goes from +2 to +1, then 0, then −1. (+2/+1) lies 0.03 eV above the valence-band top and 1.33 eV below the conduction-band bottom. (+1/0) lies 0.48 eV above the valence-band top and 0.88 eV below the conduction-band bottom. (0/−1) lies 0.84 eV above the valence-band top and 0.52 eV below the conduction-band bottom.", "Counting from the valence-band top, the study from r²SCAN's energies, in the same gap, has (+2/+1) at 0.09 eV; (+1/0) at 0.55 eV; (0/−1) at 0.88 eV.", "At a charge of 0, it has 4 As at 2.38 Å, where Ga had 4 As at 2.45 Å. At a charge of +1, with one unpaired electron and 44% of the atoms' spin on one Ir, it has 4 As at 2.39 Å, where Ga had 4 As at 2.45 Å. At a charge of −1, with three unpaired electrons and 48% of the atoms' spin on one Ir, it has 4 As at 2.41 Å, where Ga had 4 As at 2.45 Å. At a charge of +2, it has 4 As at 2.37 Å, where Ga had 4 As at 2.45 Å.", "The defect's own relaxation in HSE06 gained 0.01 eV at +2, 0.00 eV at +1, 0.01 eV at 0, 0.01 eV at −1, 0.01 eV at −2, 0.00 eV at −3 and 0.01 eV at −4.", "At a charge of +1 the defect can capture an electron from the conduction-band bottom, which frees 0.88 eV. The atoms then move, by 4.0 amu^½ Å in mass-weighted distance, and give 0.25 eV to phonons. Of that relaxation, 0.02 eV is the correction for the cell's size, mostly for the ions' polarisation beyond it. The motion and its forces are only those within the cell. By the forces that set off that motion, the phonons' mean energy is 19 meV. Any error in HSE06's gap passes into these energies. This isn't the light of a transition within Ir's own d or f shells, which wasn't calculated. This hybrid's light, as it's calculated here, wasn't checked against measurement. In r²SCAN a larger supercell with four k-points makes the relaxation energy 76% lower. If the defect's level is nearly degenerate, those four can hide a real Jahn–Teller distortion, and that cell's value may itself be too low. Neither cell's value is known to be right. This capture's own is the first cell's, so it and the distance, Huang–Rhys factor, barrier and emission that go with it can't be trusted. The zero-phonon line doesn't depend on it.", "Where Ir has a partly filled d or f shell, its levels are less sure, since its starting structures and spins come mostly from semilocal functionals, and a hybrid too can misplace such a shell. That near the valence-band top, and at so high a charge, (+2/+1) may not lie in the gap at all, given the error of the correction for the cell's size."], "on DD-RSH-CAM": ["Our DFT code then relaxed the perfect cell and eleven of the defect's structures in DD-RSH-CAM, on the same lattice. The perfect cell's atoms hardly moved. The valence-band top is the perfect cell's highest level, moved by DD-RSH-CAM's step from its k-point to the true top, and the gap of 1.6 eV is DD-RSH-CAM's by our DFT code. DD-RSH-CAM's share of exact exchange falls from 100% at short range to 9% at long range, which is the inverse of the crystal's electronic permittivity, and is half way between at 0.4 Å.", "At each structure's end our DFT code searched for a lower electronic state, with the net spin free. The atoms were held in that search, so it can miss a state that is lower only once they have moved. For the states that count it found none more than 0.03 eV lower.", "Last, this hybrid relaxed the defect straight from each supplied structure. At −1 that gave the state that counts, whose gain on relaxing is from there.", "With r²SCAN, VASP also relaxed the states that are stable or nearly so in a larger supercell, of 128 atoms whose images lie 16.0 Å apart, and corrected them likewise. That changed their energies by −0.03 eV at +2, +0.19 eV at +1, +0.44 eV at 0, −0.02 eV at −1 and +0.24 eV at −2. In that cell they and the perfect crystal were last relaxed with four k-points in place of one, which by itself changed their energies by up to 0.21 eV, except that a state with a trapped or a widely spread carrier kept one, and takes that change from a state without it. DD-RSH-CAM wasn't run in that cell, and its energies at those charges are given the same changes. A still larger cell might move a level by up to as much again, either way. Any other charge takes the change of the nearest one that was repeated without a trapped carrier. Where its own hole is spread and not trapped, that state takes the change of the one without it.", "As the Fermi level rises through the gap, the defect's charge goes from +2 to +1, then 0, then −1. (+2/+1) lies 0.08 eV above the valence-band top and 1.49 eV below the conduction-band bottom. (+1/0) lies 0.50 eV above the valence-band top and 1.07 eV below the conduction-band bottom. (0/−1) lies 0.84 eV above the valence-band top and 0.74 eV below the conduction-band bottom.", "Counting from the valence-band top, the study from r²SCAN's energies, in HSE06's gap of 1.4 eV, has (+2/+1) at 0.09 eV; (+1/0) at 0.55 eV; (0/−1) at 0.88 eV. That puts (+2/+1) 1.26 eV, (+1/0) 0.81 eV and (0/−1) 0.48 eV below HSE06's conduction-band bottom.", "At a charge of 0, it has 4 As at 2.37 Å, where Ga had 4 As at 2.45 Å. At a charge of +1, with one unpaired electron and 47% of the atoms' spin on one Ir, it has 4 As at 2.37 Å, where Ga had 4 As at 2.45 Å. At a charge of −1, with three unpaired electrons and 50% of the atoms' spin on one Ir, it has 4 As at 2.41 Å, where Ga had 4 As at 2.45 Å. At a charge of +2, it has 4 As at 2.37 Å, where Ga had 4 As at 2.45 Å.", "The defect's own relaxation in DD-RSH-CAM gained 0.02 eV at +2, 0.01 eV at +1, 0.02 eV at 0, 0.02 eV at −1, 0.01 eV at −2, 0.02 eV at −3 and 0.02 eV at −4.", "At a charge of +1 the defect can capture an electron from the conduction-band bottom, which frees 1.07 eV. The atoms then move, by 4.3 amu^½ Å in mass-weighted distance, and give 0.26 eV to phonons. Of that relaxation, 0.02 eV is the correction for the cell's size, mostly for the ions' polarisation beyond it. The motion and its forces are only those within the cell. By the forces that set off that motion, the phonons' mean energy is 18 meV. Any error in DD-RSH-CAM's gap passes into these energies. This isn't the light of a transition within Ir's own d or f shells, which wasn't calculated. This hybrid's light, as it's calculated here, wasn't checked against measurement. In r²SCAN a larger supercell with four k-points makes the relaxation energy 76% lower. If the defect's level is nearly degenerate, those four can hide a real Jahn–Teller distortion, and that cell's value may itself be too low. Neither cell's value is known to be right. This capture's own is the first cell's, so it and the distance, Huang–Rhys factor, barrier and emission that go with it can't be trusted. The zero-phonon line doesn't depend on it.", "Where Ir has a partly filled d or f shell, its levels are less sure, since its starting structures and spins come mostly from semilocal functionals, and a hybrid too can misplace such a shell. That near the valence-band top, and at so high a charge, (+2/+1) may not lie in the gap at all, given the error of the correction for the cell's size."]}, "run_times": ["HSE06 single point, with a search for lower states, in our DFT code (54 atoms): 16 s on one H100.", "HSE06 relaxation, with a search for lower states, in our DFT code, 2 runs (54 atoms): 10 to 35 s each on one H100.", "HSE06 band edges of the host in our DFT code (2 atoms): 6 s on 16 vCPUs (AMD EPYC).", "HSE06 relaxation, with a search for lower states, in our DFT code, 10 runs (54 atoms): 16 to 26 s each on one H200.", "DD-RSH-CAM single point, with a search for lower states, in our DFT code, 2 runs (54 atoms): 16 to 23 s each on one H100.", "DD-RSH-CAM relaxation, with a search for lower states, in our DFT code, 2 runs (54 atoms): 14 to 78 s each on one H100.", "DD-RSH-CAM band edges of the host in our DFT code (2 atoms): 8 s on 16 vCPUs (AMD EPYC).", "DD-RSH-CAM relaxation, with a search for lower states, in our DFT code, 10 runs (54 atoms): 22 to 38 s each on one H200.", "HSE06 single point, with a search for lower states, in our DFT code (54 atoms): 16 s on one H200.", "HSE06 single point of a reference in our DFT code, 2 runs (1 to 4 atoms): 16 to 31 s each on 8 vCPUs (AMD EPYC).", "r²SCAN single point, with a search for lower states, in our DFT code, 5 runs (54 atoms): 50 to 214 s each on 8 vCPUs (AMD EPYC, Intel Xeon).", "r²SCAN single point of a reference in our DFT code, 2 runs (1 to 4 atoms): 5 s each on 8 vCPUs (AMD EPYC).", "G₀W₀ of the host in our DFT code (2 atoms): 7 s on 16 vCPUs (AMD EPYC).", "G₀W₀ of a doped supercell in our DFT code, 2 runs (54 atoms): 215 to 232 s each on 16 vCPUs (Intel Xeon)."]}